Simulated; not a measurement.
{"formula": "CuFeO2", "space_group": "R-3m", "property": "the optical frequencies, with the atoms that move in each", "method": {"name": "lattice dynamics at Γ, starting from the crystal as relaxed in PBE+U (U = 3.5 eV on Fe)", "program": "our DFT code", "run_in": "PBE+U", "as_run": ["Our DFT code calculated the vibrations at Γ by perturbation theory in PBE+U, for the relaxed crystal, in its magnetic order and averaged over that order's domains."], "in_general": "The harmonic frequencies at the zone centre of the primitive cell are calculated in the ground state's own method and magnetic order, for a metal or an insulator. They leave out the longitudinal shift, anharmonicity and the rest of the zone, so they can't show that a crystal is stable. Against 15 or more crystals' measurements, r²SCAN's and HSE06's highest frequency was typically 2 or 3% off, more if soft. Our DFT code gives the force constants, or VASP the forces on displaced atoms, from which our own scripts take them. The scripts impose the crystal's symmetry and the acoustic sum rule, and find the modes."}, "structure": {"cell": {"a": 3.091, "c": 17.213}, "sites": [["Cu", "3a", 0, 0, 0], ["Fe", "3b", 0, 0, 0.5], ["O", "6c", 0, 0, 0.1069]], "relaxed_in": "PBE+U (U = 3.5 eV on Fe)", "starting_structure": "a measured one from the Crystallography Open Database"}, "values": {"lowest_optical_vibration_at_Γ_in_cm⁻¹": 123, "highest_vibration_at_Γ_without_the_longitudinal_shift_in_cm⁻¹": 639}, "notes_on_the_results": {"notes": ["Our DFT code calculated the vibrations at Γ by perturbation theory in PBE+U, for the relaxed crystal, in its magnetic order and averaged over that order's domains.", "Optical vibrations at Γ in cm⁻¹, each with the element that has the largest share of its kinetic energy: 123 (×2, 55% Cu), 307 (61% Fe), 313 (×2, 75% O), 320 (×2, 100% O), 585 (76% O), 639 (100% O). In a polar crystal these are the transverse frequencies.", "Each element's frequency in cm⁻¹, if one of its atoms moved in every primitive cell, all in step, with the other atoms held, as a root mean square over sites and directions: Cu 209, Fe 201 and O 413. That leaves out the forces between an atom and its own copies, the nearest 3.1 Å away, so an atom that moved alone could be far faster. The root mean square of all the frequencies at Γ, with the three acoustic ones as zero, is 326 cm⁻¹."]}, "run_times": {"this_calculation": ["Our DFT code, PBE+U DFPT Γ-point phonons with their ground state (16 atoms, 120 k-points, spin-polarised): 19 min on 16 vCPUs (AMD EPYC)."]}}